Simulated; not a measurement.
{"series": "Core levels of the products of the adsorption of H2S on bare HfO₂", "what_changes": "its form and face", "about": "These values are gathered from the members' own records, and the series may have further members that aren't given here. A pair of members is compared in the methods that have both. The methods disagree on it if two put it in opposite orders, each by more than any stated margin, and it's otherwise too close to tell if one is within that margin. Signs are counted likewise. A percentage is null where the mean size is within the margin. Agreement between methods doesn't show that they're right.", "quantities": [{"quantity": "S 2p3/2 binding energy from the clean face's vacuum level, in eV", "methods_and_checks": ["Plane-wave PAW DFT in VASP 6.6.1, as the difference of total energies with and without a core hole, corrected on a surface for the hole's periodic images. Each functional takes the same structure, which r²SCAN+rVV10 in our DFT code relaxed, mostly from a learned potential's proposal. Each element's binding energies are tied to one measured line, so the functionals' agreement on their size shows little, and it's their changes between members that test them. The runs have a frozen core, and on our test molecules r²SCAN's 2p shifts of Al, Si, P and S were on average 6 to 7% larger than all-electron PySCF's, by up to 0.6 eV, and some metals' were off by as large a share or more. A small shift whose initial- and final-state parts nearly cancel can be off by a larger one. A member with unlike atoms of an element gives the sort that its note names. Unless the quantity names an element, that atom can be of another element from one member to the next, as the one that binds comes first. Outside metals each face has its own zero, its vacuum level, so a change of binding energy between faces includes that of their potentials, and spectra wouldn't show it as it stands. Members can differ in their site and coverage, and their own records have the known errors."], "members": [{"member": "bare monoclinic HfO₂(-111)", "note": "2p3/2 of S in SH, bonded to H, and to Hf of the surface; its sort is unchecked against measurements", "r²SCAN": 166.77, "HSE06": 166.78, "PBEsol": 166.85}, {"member": "bare monoclinic HfO₂(001)", "note": "2p3/2 of S in SH, bonded to H, and to Hf of the surface; its sort is unchecked against measurements", "r²SCAN": 167.71, "HSE06": 167.73, "PBEsol": 167.76}, {"member": "bare amorphous HfO₂", "note": "2p3/2 of S in SH, bonded to H, and to Hf of the surface; its sort is unchecked against measurements", "r²SCAN": 166.9, "HSE06": 166.93, "PBEsol": 166.98}], "agreement": {"margin": 0.1, "all methods": {"on_each_member's_sign": {"agree": 3, "disagree": 0}, "on_each_pair's_order": {"agree": 3, "disagree": 0}}, "HSE06 against r²SCAN": {"on_each_member's_sign": {"agree": 3, "disagree": 0}, "on_each_pair's_order": {"agree": 3, "disagree": 0}, "mean_difference": 0.02, "mean_absolute_difference_as_percent_of_the_mean_size": 0.0, "mean_absolute_difference_in_changes_between_members_as_percent_of_their_mean_size": 2.1}, "PBEsol against r²SCAN": {"on_each_member's_sign": {"agree": 3, "disagree": 0}, "on_each_pair's_order": {"agree": 3, "disagree": 0}, "mean_difference": 0.07, "mean_absolute_difference_as_percent_of_the_mean_size": 0.0, "mean_absolute_difference_in_changes_between_members_as_percent_of_their_mean_size": 3.2}}}, {"quantity": "shift from free H2S's S bonded to 2 H, in eV", "methods_and_checks": ["Plane-wave PAW DFT in VASP 6.6.1, as the difference of total energies with and without a core hole, corrected on a surface for the hole's periodic images. Each functional takes the same structure, which r²SCAN+rVV10 in our DFT code relaxed, mostly from a learned potential's proposal. Each element's binding energies are tied to one measured line, so the functionals' agreement on their size shows little, and it's their changes between members that test them. The runs have a frozen core, and on our test molecules r²SCAN's 2p shifts of Al, Si, P and S were on average 6 to 7% larger than all-electron PySCF's, by up to 0.6 eV, and some metals' were off by as large a share or more. A small shift whose initial- and final-state parts nearly cancel can be off by a larger one. A member with unlike atoms of an element gives the sort that its note names. Unless the quantity names an element, that atom can be of another element from one member to the next, as the one that binds comes first. Outside metals each face has its own zero, its vacuum level, so a change of binding energy between faces includes that of their potentials, and spectra wouldn't show it as it stands. Members can differ in their site and coverage, and their own records have the known errors."], "members": [{"member": "bare monoclinic HfO₂(-111)", "note": "2p3/2 of S in SH, bonded to H, and to Hf of the surface; counted from free H2S's S bonded to 2 H; its sort is unchecked against measurements", "r²SCAN": -3.43, "HSE06": -3.42, "PBEsol": -3.35}, {"member": "bare monoclinic HfO₂(001)", "note": "2p3/2 of S in SH, bonded to H, and to Hf of the surface; counted from free H2S's S bonded to 2 H; its sort is unchecked against measurements", "r²SCAN": -2.49, "HSE06": -2.47, "PBEsol": -2.44}, {"member": "bare amorphous HfO₂", "note": "2p3/2 of S in SH, bonded to H, and to Hf of the surface; counted from free H2S's S bonded to 2 H; its sort is unchecked against measurements", "r²SCAN": -3.3, "HSE06": -3.27, "PBEsol": -3.22}], "agreement": {"margin": 0.1, "all methods": {"on_each_member's_sign": {"agree": 3, "disagree": 0}, "on_each_pair's_order": {"agree": 3, "disagree": 0}}, "HSE06 against r²SCAN": {"on_each_member's_sign": {"agree": 3, "disagree": 0}, "on_each_pair's_order": {"agree": 3, "disagree": 0}, "mean_difference": 0.02, "mean_absolute_difference_as_percent_of_the_mean_size": 0.7, "mean_absolute_difference_in_changes_between_members_as_percent_of_their_mean_size": 2.1}, "PBEsol against r²SCAN": {"on_each_member's_sign": {"agree": 3, "disagree": 0}, "on_each_pair's_order": {"agree": 3, "disagree": 0}, "mean_difference": 0.07, "mean_absolute_difference_as_percent_of_the_mean_size": 2.3, "mean_absolute_difference_in_changes_between_members_as_percent_of_their_mean_size": 3.2}}}, {"quantity": "shift from the substrate's own line, of a surface atom that the species has changed, in eV", "methods_and_checks": ["Plane-wave PAW DFT in VASP 6.6.1, as the difference of total energies with and without a core hole, corrected on a surface for the hole's periodic images. Each functional takes the same structure, which r²SCAN+rVV10 in our DFT code relaxed, mostly from a learned potential's proposal. Each element's binding energies are tied to one measured line, so the functionals' agreement on their size shows little, and it's their changes between members that test them. The runs have a frozen core, and on our test molecules r²SCAN's 2p shifts of Al, Si, P and S were on average 6 to 7% larger than all-electron PySCF's, by up to 0.6 eV, and some metals' were off by as large a share or more. A small shift whose initial- and final-state parts nearly cancel can be off by a larger one. A member with unlike atoms of an element gives the sort that its note names. Unless the quantity names an element, that atom can be of another element from one member to the next, as the one that binds comes first. Outside metals each face has its own zero, its vacuum level, so a change of binding energy between faces includes that of their potentials, and spectra wouldn't show it as it stands. Members can differ in their site and coverage, and their own records have the known errors."], "members": [{"member": "bare monoclinic HfO₂(-111)", "note": "4f7/2 of surface Hf bonded to 6 O, and to S of the species; its sort is unchecked against measurements", "r²SCAN": -0.11, "HSE06": -0.11, "PBEsol": -0.1}, {"member": "bare monoclinic HfO₂(001)", "note": "4f7/2 of surface Hf bonded to 4 O, and to S of the species; its sort is unchecked against measurements", "r²SCAN": -0.22, "HSE06": -0.23, "PBEsol": -0.18}, {"member": "bare amorphous HfO₂", "note": "4f7/2 of surface Hf bonded to 5 O, and to S of the species; its sort is unchecked against measurements", "r²SCAN": 0.01, "HSE06": 0.0, "PBEsol": 0.01}], "agreement": {"margin": 0.1, "all methods": {"on_each_member's_sign": {"agree": 1, "disagree": 0, "too_close_to_tell": 2}, "on_each_pair's_order": {"agree": 2, "disagree": 0, "too_close_to_tell": 1}}, "HSE06 against r²SCAN": {"on_each_member's_sign": {"agree": 2, "disagree": 0, "too_close_to_tell": 1}, "on_each_pair's_order": {"agree": 3, "disagree": 0}, "mean_difference": -0.00667, "mean_absolute_difference_as_percent_of_the_mean_size": 5.9, "mean_absolute_difference_in_changes_between_members_as_percent_of_their_mean_size": 4.3}, "PBEsol against r²SCAN": {"on_each_member's_sign": {"agree": 1, "disagree": 0, "too_close_to_tell": 2}, "on_each_pair's_order": {"agree": 2, "disagree": 0, "too_close_to_tell": 1}, "mean_difference": 0.0167, "mean_absolute_difference_as_percent_of_the_mean_size": 14.7, "mean_absolute_difference_in_changes_between_members_as_percent_of_their_mean_size": 17.4}}}]}